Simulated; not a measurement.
{"formula": "CePdGa", "space_group": "Pnma", "property": "magnetic moments under pressure", "method": {"name": "r²SCAN, from cells of slightly less and more volume with the shape and atoms relaxed, at 0 K", "program": "dft", "known_error": "In our tests of r²SCAN on three strongly magnetic metals, the net moment's fall with pressure was within 12% of the measured one in two of them, but three times too small in YFe₂, and in 29 crystals whose d ln m/d ln V was 1 or more, another meta-GGA found no magnetic order in half, and typically differed by a factor of two in the rest."}, "notes": ["The remaining notes are on the crystal's structure and ground state.", "r²SCAN leaves the 4f electron of trivalent Ce at the Fermi level, which can make an insulator a metal. A partly filled 4f shell has several states in r²SCAN, and a calculation can end in one that is up to 0.1 eV per atom above the lowest.", "r²SCAN can give a metal moments that are too large, or that the real one lacks, and can choose the wrong order."], "caution": "Some of these results are doubtful; see the notes after them.", "values": {"log_moment_slope_with_log_volume": 0.46, "hydrostatic_bulk_modulus_GPa": 84.1}, "structure": {"cell": {"a": 7.137, "b": 4.573, "c": 7.702}, "sites": [["Ce", "4c", 0.0254, 0.25, 0.1995], ["Pd", "4c", 0.2847, 0.25, 0.9064], ["Ga", "4c", 0.1706, 0.25, 0.5785]], "relaxed_in": "r²SCAN", "starting_structure": "a calculated one from the Materials Project"}, "ground_state": {"method": "r²SCAN", "program": "dft", "energy_above_hull_meV_per_atom": 0, "magnetic_order": "ferromagnetic", "kind_of_order_is_decided_in_this_method": false}, "notes_on_the_results": {"notes": ["With 2% less and more volume (steps of 0.02 in ln V), and the shape and atoms relaxed, in the same magnetic order, the pressure changes by +1.75 and −1.61 GPa, which is a bulk modulus of 84.1 GPa. Each 1% of volume changes a by 0.52%, b by 0.27% and c by 0.21%.", "The integral of the spin density's size, which is 0.38 μB per atom, changes by −0.99% when squeezed and by +0.86% when stretched, so d ln m/d ln V is 0.46. The net moment changes by −0.009 and +0.008 μB per formula unit.", "Its elastic constants didn't settle whether the structure is mechanically stable, and these results are for it with its symmetry kept.", "The remaining notes are on the crystal's structure and ground state.", "Learned potentials relaxed some other structures of this formula and put them higher, and DFT didn't calculate them, so one may still be lower.", "The magnetic order is undecided, since the lowest states are too close to rank with confidence."]}, "run_times": {"this_property": ["r²SCAN relaxation in a fixed cell, 6 runs (12 atoms, 400 k-points, spin-polarised): from 4.4 min (3 steps) to 8.0 min (4 steps) on 16 vCPUs, summing to 35 min."]}}